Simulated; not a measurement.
{"step": "TaCl5* + Al* → TaCl4* + AlCl*", "face": "Al₃Ta(110)", "about": "Part of a network of reactions for the thermal atomic layer deposition of Al3Ta on itself. The slab was cut from the crystal at rev-vdW-DF2's lattice (a = 3.846, c = 8.550 Å), and is 8.1 Å thick, with its lowest 57% of atoms held and Al outermost. In rev-vdW-DF2 it had the lowest surface energy of 23 endings of 9 low-index faces that aren't polar, each in its smallest cell, at chemical potentials midway between those of the film's equilibria with its two neighbouring solids. In rev-vdW-DF2's tests of this slab with Cl, CO and an adatom, a finer k-mesh than the energies' moved an energy of adsorption by up to 0.01 eV (0.7%), a wider cell (where the site was the same) by 0.01 eV (0.6%), and more held layers by 0.04 eV (2.3%), where the percentages are of those energies' mean size.", "method": "Plane-wave PAW DFT in our DFT code. rev-vdW-DF2 made the structures and vibrations, from starts that learned potentials proposed, and r²SCAN+rVV10, optB88-vdW and RPBE are single points on those structures. optB88-vdW is close kin to rev-vdW-DF2, so their agreement shows little, and RPBE has no dispersion, so it binds large fragments too weakly. A star marks what is adsorbed. Each fragment is alone in its cell on a clean face, where a film that grows is crowded and rough. Energies are electronic, with no zero-point energy unless they say so. The slab is Al66Ta18, with its lowest 48 atoms held, in a cell of 1.40 nm² by 25 Å, with a dipole correction. Its k-mesh is 2×2 shifted for structures and 3×3 for energies, which are extrapolated from a Gaussian smearing of 0.2 eV. Each energy had a search for lower electronic states. rev-vdW-DF2's also tested for a magnet, and the other methods have spin only where it found one. Wavenumbers are with the slab held still, so by the reduced mass the stretch of a bond to one of its atoms is too low, by up to about half where that atom is much the lighter. Reactants and products are each at their lowest found, and apart, from runs that aren't among those timed here. For a metal complex that any cycle doses, a whole silane, H2, O2, O3 and N2O, that is only among the forms in which it lands from the gas. Atoms count as bonded within 1.22 times the sum of their covalent radii plus 0.1 Å, and hollows of different stacking aren't told apart.", "search": "The learned potential PET-MAD began 18 scans and 40 guesses with the bonds half made, and refined the lowest, which it also tried at 24 other places. Another learned potential climbed from 32 copies of the lowest tops. DFT tried 4 of the lowest paths, and a lower one may exist. Moves between sites and conformers are taken to be faster than the step. One calculator jumped between all these structures, which is the likely cause of any warning on its trajectory's energy.", "known_errors": ["Against 15 barriers of small molecules on Ru, Rh, Ir and NiAl, derived from measurements (three are those of functionals that match molecular beams, one of them RPBE), the mean absolute error was 0.41 eV (46% of the mean size) in rev-vdW-DF2, 0.50 (55%) in r²SCAN+rVV10, 0.35 (39%) in optB88-vdW and 0.16 (18%) in RPBE. On average rev-vdW-DF2 put the 7 from the gas 0.56 eV (77%) too low, the 5 splittings on the surface 0.29 eV (31%) too low and the 3 recombinations 0.28 eV (22%) too high. In rev-vdW-DF2, 29 differences between them of over 0.2 eV (0.87 on average) were 58% off, and 86% had the right sign. So rev-vdW-DF2 missed our pass mark (0.2 eV and 25%, with differences under 50% off and 85% right in sign). RPBE met it. Trends between faces are barely tested. No measured case had a halogen, a precursor or a large ligand, or was on Mo or a silicide.", "In all 26 whole reactions that were checked against tabulated enthalpies (of metal halides, carbonyls and RuO₄), all four methods put the way from the gaseous precursor to the film too far uphill, by a mean 1.6 to 1.9 eV a molecule (47% to 57% of the mean size). Their spread doesn't show this error, and how it's shared among the steps is unknown.", "A random 162 steps were searched again on PET-MAD alone, about three times as hard and from another seed. In rev-vdW-DF2 its top was over 0.1 eV lower (about 14% of a typical barrier) in 24, and that much higher in 11. Only 10 of the lower ones were converged saddles that lead to the products, and those were at most 0.5 eV lower.", "As a test of the program alone, VASP made r²SCAN+rVV10 single points on the same structures for 1099 steps of smaller fragments without spin. Its barriers differed from our DFT code's by a mean 0.004 eV (0.6% of their mean size), and by at most 0.03."], "outcome": "The top is a saddle that was converged on DFT's forces, with a negative curvature along its mode. DFT relaxations from its two sides gave the structures before and after it. Those could stop at 0.05 eV/Å, so either may be a shelf and no true minimum.", "top_above_the_reactants_eV": {"r²SCAN+rVV10": 1.14, "optB88-vdW": 0.81, "RPBE": 1.07}, "reaction_energy_eV": {"rev-vdW-DF2": -0.68, "r²SCAN+rVV10": -0.64, "optB88-vdW": -0.67, "RPBE": -0.69, "range": "0.05 eV, 7% of their mean size (0.04 eV without RPBE)", "signs": "agree"}, "rates": {"about": "By transition-state theory, at kT/h over the highest in free energy of the top and the two sides, with no tunnelling, diffusion or count of equivalent paths. Where two fragments meet, a constant is per site, and is to be multiplied by both coverages. The adsorbate's atoms vibrate harmonically on a rigid slab, with imaginary modes and those under 50 cm⁻¹ raised to that, which understates the entropy of what is loosely bound.", "°C": [200, 300, 400], "forward": {"rev-vdW-DF2_zero_point_change_to_the_top_eV": -0.02, "rev-vdW-DF2_prefactor_over_the_top_at_300_°C_per_s": "9.1e+12", "log10_rate_constant_per_s": {"rev-vdW-DF2": [4.3, 5.9, 6.9], "r²SCAN+rVV10": [1.0, 3.1, 4.6], "optB88-vdW": [4.5, 6.0, 7.1], "RPBE": [1.7, 3.7, 5.1], "range": [3.5, 2.9, 2.5], "range_without_RPBE": [3.5, 2.9, 2.5]}}, "backward": {"rev-vdW-DF2_zero_point_change_to_the_top_eV": -0.03, "rev-vdW-DF2_prefactor_over_the_top_at_300_°C_per_s": "4.8e+12", "log10_rate_constant_per_s": {"rev-vdW-DF2": [-3.2, -0.4, 1.6], "r²SCAN+rVV10": [-6.1, -2.8, -0.5], "optB88-vdW": [-2.9, -0.2, 1.8], "RPBE": [-5.8, -2.6, -0.3], "range": [3.2, 2.6, 2.3], "range_without_RPBE": [3.2, 2.6, 2.3]}}}, "in_rev-vdW-DF2": {"apart": {"TaCl5*": "Ta to 4 Al and 1 Ta; Cl to 1 Al (×4)", "Al*": "Al to 5 Al", "AlCl*": "Al to 4 Al and 1 Ta", "TaCl4*": "Ta to 4 Al and 1 Ta; Cl to 1 Al (×4)"}, "along_the_path": {"before": {"eV_against_the_top_on_the_structures_mesh": -0.13, "parting_Ta1–Cl3_Å": 2.63, "forming_Cl3–Al7_Å": 3.91, "bonded": "Ta to 3 Al and 1 Ta; Cl to 1 Al (×4); Al to 3 Al and 1 Ta"}, "top": {"eV_against_the_top_on_the_structures_mesh": 0.0, "parting_Ta1–Cl3_Å": 3.15, "forming_Cl3–Al7_Å": 2.68, "bonded": "Ta to 4 Al and 1 Ta; Cl to 1 Al (×4); Al to 3 Al and 1 Ta"}, "after": {"eV_against_the_top_on_the_structures_mesh": -1.44, "parting_Ta1–Cl3_Å": 5.67, "forming_Cl3–Al7_Å": 2.12, "bonded": "Ta to 4 Al and 1 Ta; Cl to 1 Al (×4); Al to 3 Al and 1 Ta"}}, "at_the_top": {"bonds_to_the_slab_Å": {"Ta1–Al(s)": [2.71, 3.03, 3.19, 3.41], "Ta1–Ta(s)": [2.99], "Cl2–Al(s)": [2.33], "Cl3–Al(s)": [2.35], "Cl4–Al(s)": [2.31], "Cl6–Al(s)": [2.24], "Al7–Al(s)": [2.7, 2.82, 3.1], "Al7–Ta(s)": [2.91]}, "own_bonds_Å": {"Ta1–Cl2": 2.57, "Ta1–Cl4": 2.52, "Ta1–Cl5": 2.37, "Ta1–Cl6": 2.62, "Cl3–Al7": 2.68}, "bader_charge_e": -2.07, "bader_charges_e": {"Ta1": 1.16, "Cl2": -0.74, "Cl3": -0.82, "Cl4": -0.75, "Cl5": -0.54, "Cl6": -0.76, "Al7": 0.38}, "work_function_eV": {"clean": 4.01, "with_it": 5.0}, "d_band_centre_of_the_bonded_atoms_when_clean_eV": 0.47, "largest_move_of_a_slab_atom_Å": 0.19, "wavenumbers_cm-1": "81i 39 51 60 72 76 94 104 118 123 126 133 150 183 206 217 232 235 256 281 315", "structure_Å": "Ta1 0.00 0.00 1.70; Cl2 -1.97 1.51 2.35; Cl3 2.96 -0.97 2.17; Cl4 1.36 2.06 2.23; Cl5 0.33 -0.36 4.02; Cl6 -1.80 -1.79 2.33; Al7 5.31 0.13 1.51; Ta(s) -0.61 0.22 -1.22; Al(s) -2.01 2.28 0.15; Al(s) 0.75 -2.07 0.12; Al(s) 0.75 2.40 0.02; Al(s) -2.01 -1.89 0.09; Al(s) 3.46 -1.90 0.07; Ta(s) 4.79 0.22 -1.36; Al(s) 6.17 -1.95 0.03; Al(s) 6.17 2.38 0.04"}}, "doubts": ["Some of these results are doubtful; see the notes after them."], "notes_on_the_results": {"doubts": ["TaCl4* had the program's warning on its electronic state: unconfirmed state."]}, "run_times": ["a search for a fragment's poses with the learned potential PET-MAD (90 atoms): 1,023 s on 16 vCPUs (Intel Xeon).", "a search for a step's saddles with the learned potential PET-MAD (91 atoms): 2,149 s on 16 vCPUs (AMD EPYC).", "rev-vdW-DF2 search for a saddle and its ends in our DFT code, with the learned potential PET-MAD choosing the steps, 2 runs (91 atoms): 1,684 to 3,871 s each on 16 vCPUs (AMD EPYC, Intel Xeon).", "rev-vdW-DF2 relaxation of a slab in our DFT code (84 atoms): 35 s on 16 vCPUs (AMD EPYC).", "rev-vdW-DF2 single point on a slab in our DFT code, with a search for lower electronic states, 3 runs (84 to 91 atoms): 18 to 823 s each on 16 vCPUs (AMD EPYC, Intel Xeon).", "r²SCAN+rVV10 single point on a slab in our DFT code, with a search for lower electronic states, 2 runs (84 to 91 atoms): 126 to 175 s each on 16 vCPUs (AMD EPYC).", "optB88-vdW single point on a slab in our DFT code, with a search for lower electronic states, 2 runs (84 to 91 atoms): 29 to 51 s each on 16 vCPUs (AMD EPYC).", "RPBE single point on a slab in our DFT code, with a search for lower electronic states, 2 runs (84 to 91 atoms): 28 to 52 s each on 16 vCPUs (AMD EPYC).", "searches for saddles and their ends with a learned potential, and not DFT (91 atoms): 29 s on one shared H100.", "rev-vdW-DF2 force constants of an adsorbate by finite differences in our DFT code, 2 runs (91 atoms): 880 to 1,088 s each on 16 vCPUs (Intel Xeon)."]}